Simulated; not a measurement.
{"material": "amorphous SiO₂/largely crystalline HfO₂ with an oxide layer of 50% Y and 50% Zr", "family": "dipole layers between amorphous silica and largely crystalline hafnia", "design": {"dopant": "Y", "codopant": "Zr", "share": 50}, "added_cations_1e14_per_cm2": {"Y": 3.63, "Zr": 3.63}, "method": "Learned potentials made this structure. NEP89 quenched the two films, and PET-MAD relaxed them, and then, with every mass set to 25 u, melted the middle of the stack at 5000 K, held it at 3200 K for 4.5 ps, cooled it to 1400 K in 9 ps and then to 100 K, and relaxed it. r²SCAN at 500 eV (PAW, Γ point, dipole correction) then relaxed it for up to 12 steps, towards 0.12 eV/Å. Atoms tagged 0 stayed where the potentials put them, and those tagged 2 moved as one body. The undoped stacks' and crystalline oxides' values were calculated beforehand in the DFT code, with the same PAW files. A threshold shift is the vacuum step of a blank, which is the same stack with a layer of HfO₂, less this stack's.", "check_against_measurements": "This method missed its check: for six elements, differences between mean shifts were 0.32 V off, where 0.25 was allowed and predicting no change gives 0.44. That supports a large change's direction, and not its size. The other quantities are unchecked. Measured with Y alone, in other stacks: −0.14 V for 0.1 nm of its oxide, and −0.22 V for 0.7 nm (Zheng et al., IEEE Transactions on Electron Devices, 2022). No measured shift was compared for Zr.", "limits": "There is no silicon channel, gate metal or fixed charge, and the layer was put at the interface by hand. The potentials have no explicit long-range electrostatics. PET-MAD's energies favour large dipoles more than r²SCAN's do, so it probably exaggerates differences between layers. The slab's free faces can set its gap. The melt's height is fixed by an assumed volume for each oxide, which the added thickness mostly repeats.", "note": "This is one small glass. Its step scatters from glass to glass by 0.6 to 1.2 V, depending on the layer, so only the mean of many is a prediction. A state's shares are as the DFT code divides it among the atoms, and another division would give other shares.", "zero_of_the_shifts": "The blank only adds HfO₂ to HfO₂, which should shift nothing, yet its vacuum step lies 0.26 ± 0.05 V from that of the stack with no layer, for an unknown cause. So the zero of these shifts is unsure by about that much, and those from the blank were mostly more negative than the measured ones.", "threshold_shift_of_all_cells_V": {"mean": -0.286, "standard_error": 0.068, "cells": 128, "mean_from_the_stack_with_no_layer": -0.021}, "r2SCAN": {"vacuum_step_hafnia_less_silica_eV": -0.987, "slab_gap_eV": 4.136, "highest_filled_state_shares": {"O": 0.94, "Si": 0.0, "Hf": 0.01, "Y": 0.03, "Zr": 0.02}, "lowest_empty_state_shares": {"O": 0.34, "Si": 0.01, "Hf": 0.07, "Y": 0.06, "Zr": 0.52}, "threshold_shift_V": -0.378, "largest_force_left_eV_per_angstrom": 0.069, "dopants": {"Y": {"effective_coordination_number": 4.93, "oxygen_bond_angstrom": 2.252, "share_of_its_oxygens_on_Si": 0.37, "share_of_its_oxygens_on_Hf": 0.37}, "Zr": {"effective_coordination_number": 4.76, "oxygen_bond_angstrom": 2.05, "share_of_its_oxygens_on_Si": 0.53, "share_of_its_oxygens_on_Hf": 0.18}}, "Si_O_Si_bridges": 42, "oxygens_on_one_Si": 12, "O_O_bonds": 0}, "structure_from_the_learned_potentials": {"cell_angstrom": [10.5, 10.5, 29.0], "elements": "O O O O O Si Si O Si Si Si Si O O O O O O Si O O O Si O Si Si O Si Si O O O O O O Si O O O O Si O O O O Si Si Si O O O Si Si Si O O O O O O O Si O O O Si O O Si Si O O Hf O O O Hf Hf O O O O Hf O O Hf O O Hf O Hf O O O Hf O O O O O Hf Hf O O O O O O O Hf O O O O O O O Hf Hf Hf Hf O O O O O Hf O O Hf Hf O O Hf Hf O O Hf Hf O Hf Hf O O O Y Y O Y O Zr O O O O O Zr O O O Zr O Zr Y O O", "tags": "0001110111010010110000111011001110100011000101001010110000100111100011111221121121211121112222111222211222222112111211222111222222121121121112211111111111111111111111", "positions_angstrom": [[0.65, 7.372, 8.54], [7.923, 1.244, 8.769], [8.606, 9.774, 5.756], [1.947, 8.086, 15.46], [2.639, 9.93, 10.922], [8.229, 6.356, 9.719], [7.054, 9.508, 6.199], [7.317, 5.707, 10.877], [7.916, 2.833, 9.093], [6.139, 4.607, 10.634], [3.577, 5.791, 7.131], [3.384, 8.605, 11.468], [9.646, 9.429, 8.064], [1.666, 3.479, 5.204], [8.815, 7.836, 10.047], [0.365, 2.667, 7.302], [0.449, 0.95, 11.458], [3.168, 7.319, 10.488], [6.63, 6.561, 6.934], [2.725, 1.775, 6.826], [2.504, 6.864, 6.532], [7.392, 6.573, 8.379], [5.951, 2.627, 13.032], [5.807, 3.859, 12.007], [8.015, 3.116, 14.935], [6.426, 0.661, 8.506], [2.694, 2.001, 10.611], [9.803, 4.258, 10.793], [10.016, 9.482, 6.496], [9.395, 3.806, 5.431], [8.883, 2.996, 10.353], [1.928, 2.767, 12.942], [4.936, 9.113, 11.634], [0.58, 0.2, 6.313], [5.635, 0.484, 9.898], [1.262, 1.297, 7.315], [8.175, 3.65, 7.744], [7.003, 2.709, 5.505], [9.525, 5.397, 9.651], [5.008, 5.545, 10.027], [0.353, 3.848, 6.156], [1.536, 0.612, 8.744], [5.041, 6.431, 7.223], [5.367, 1.162, 12.456], [3.737, 4.37, 6.385], [3.312, 8.116, 14.519], [5.783, 1.675, 5.814], [3.136, 2.977, 5.82], [7.161, 2.633, 16.208], [4.432, 2.27, 5.087], [4.971, 3.042, 14.252], [7.929, 3.869, 6.158], [3.42, 5.762, 10.086], [1.709, 0.675, 10.404], [6.676, 9.743, 7.772], [6.801, 7.912, 6.029], [5.627, 1.62, 7.449], [6.175, 0.134, 5.372], [1.322, 0.673, 14.53], [0.434, 5.36, 6.772], [0.163, 8.031, 6.079], [10.164, 8.453, 9.244], [0.214, 9.167, 10.553], [6.478, 3.431, 9.578], [2.913, 8.102, 12.931], [0.928, 6.899, 6.985], [2.892, 5.455, 8.562], [7.207, 5.324, 6.047], [5.863, 10.425, 11.406], [2.125, 3.309, 11.402], [2.979, 4.682, 11.222], [0.786, 3.715, 10.615], [10.325, 2.883, 18.642], [1.608, 0.266, 21.9], [10.352, 8.371, 23.91], [5.362, 9.268, 18.674], [6.826, 7.845, 18.128], [3.355, 1.682, 22.383], [2.472, 9.674, 18.065], [0.85, 5.15, 14.328], [6.856, 0.313, 23.855], [10.422, 1.487, 20.275], [10.353, 6.931, 22.386], [5.725, 4.397, 17.742], [3.337, 4.225, 16.33], [8.552, 5.33, 19.772], [5.103, 8.046, 22.096], [3.367, 9.464, 20.318], [1.726, 0.234, 19.778], [3.116, 1.384, 16.285], [5.104, 9.519, 23.485], [8.615, 5.517, 21.901], [3.354, 0.313, 23.856], [8.601, 8.043, 22.099], [3.188, 2.835, 17.76], [3.3, 1.517, 20.259], [9.598, 2.767, 14.811], [6.85, 8.372, 23.913], [5.104, 2.797, 22.093], [6.856, 5.562, 23.855], [5.104, 4.268, 23.484], [1.598, 5.399, 19.697], [0.082, 9.487, 19.744], [10.357, 5.562, 23.86], [3.354, 5.564, 23.858], [3.355, 8.373, 23.911], [8.615, 0.266, 21.901], [1.606, 5.516, 21.901], [10.356, 0.311, 23.858], [10.178, 7.986, 18.456], [8.683, 4.018, 18.201], [8.604, 2.794, 22.098], [3.349, 6.654, 20.27], [6.806, 6.655, 20.145], [3.703, 9.68, 14.876], [1.604, 8.044, 22.1], [1.646, 7.015, 18.274], [3.539, 8.114, 18.869], [3.353, 6.933, 22.385], [6.852, 6.933, 22.386], [1.604, 9.518, 23.486], [8.259, 9.114, 18.816], [6.832, 4.045, 19.971], [10.4, 4.2, 20.133], [5.109, 0.27, 21.9], [10.356, 3.122, 23.908], [8.605, 9.517, 23.485], [6.852, 3.123, 23.909], [1.607, 2.794, 22.096], [1.607, 4.268, 23.485], [8.782, 0.227, 19.793], [3.356, 3.122, 23.91], [6.88, 1.149, 20.144], [5.182, 5.258, 19.611], [6.853, 1.684, 22.385], [10.352, 6.727, 20.182], [8.604, 6.694, 18.262], [8.608, 4.268, 23.485], [4.967, 0.404, 19.786], [8.743, 1.511, 18.285], [6.952, 2.789, 18.238], [10.356, 1.681, 22.384], [5.105, 5.518, 21.899], [3.37, 4.248, 19.403], [7.4, 10.01, 11.634], [9.048, 8.708, 15.331], [1.663, 5.839, 16.111], [0.002, 9.38, 16.87], [3.442, 1.417, 14.197], [9.513, 4.694, 12.287], [9.558, 5.724, 14.076], [9.942, 6.802, 15.825], [7.449, 2.379, 13.549], [1.199, 4.289, 17.911], [7.192, 8.19, 16.271], [1.485, 1.671, 18.25], [1.881, 10.058, 16.203], [9.167, 7.697, 13.229], [4.969, 6.785, 18.157], [9.445, 10.39, 13.629], [9.223, 9.284, 11.994], [7.77, 4.74, 14.786], [0.083, 1.639, 13.411], [5.255, 4.932, 15.665], [4.093, 6.771, 14.992], [5.021, 1.871, 18.331]]}, "structure_after_r2SCAN": {"cell_angstrom": [10.5, 10.5, 29.0], "elements": "O O O O O Si Si O Si Si Si Si O O O O O O Si O O O Si O Si Si O Si Si O O O O O O Si O O O O Si O O O O Si Si Si O O O Si Si Si O O O O O O O Si O O O Si O O Si Si O O Hf O O O Hf Hf O O O O Hf O O Hf O O Hf O Hf O O O Hf O O O O O Hf Hf O O O O O O O Hf O O O O O O O Hf Hf Hf Hf O O O O O Hf O O Hf Hf O O Hf Hf O O Hf Hf O Hf Hf O O O Y Y O Y O Zr O O O O O Zr O O O Zr O Zr Y O O", "tags": "0001110111010010110000111011001110100011000101001010110000100111100011111221121121211121112222111222211222222112111211222111222222121121121112211111111111111111111111", "positions_angstrom": [[0.65, 7.372, 8.54], [7.923, 1.244, 8.769], [8.606, 9.774, 5.756], [2.324, 8.217, 15.424], [2.768, 10.007, 10.847], [8.266, 6.395, 9.701], [7.054, 9.508, 6.199], [7.374, 5.76, 10.878], [7.977, 2.828, 9.096], [6.208, 4.657, 10.612], [3.577, 5.791, 7.131], [3.506, 8.686, 11.405], [9.646, 9.429, 8.064], [1.666, 3.479, 5.204], [8.852, 7.872, 10.032], [0.365, 2.667, 7.302], [0.579, 1.021, 11.387], [3.326, 7.404, 10.41], [6.63, 6.561, 6.934], [2.725, 1.775, 6.826], [2.504, 6.864, 6.532], [7.392, 6.573, 8.379], [6.146, 2.731, 12.999], [5.869, 3.968, 12.01], [8.249, 3.269, 14.823], [6.426, 0.661, 8.506], [2.819, 2.086, 10.504], [9.924, 4.295, 10.697], [10.016, 9.482, 6.496], [9.395, 3.806, 5.431], [9.024, 3.003, 10.289], [2.048, 2.869, 12.818], [5.048, 9.19, 11.649], [0.58, 0.2, 6.313], [5.64, 0.516, 9.893], [1.262, 1.297, 7.315], [8.175, 3.65, 7.744], [7.003, 2.709, 5.505], [9.55, 5.431, 9.582], [5.083, 5.546, 9.927], [0.353, 3.848, 6.156], [1.536, 0.612, 8.744], [5.041, 6.431, 7.223], [5.549, 1.271, 12.423], [3.737, 4.37, 6.385], [3.608, 8.289, 14.384], [5.783, 1.675, 5.814], [3.136, 2.977, 5.82], [7.43, 2.772, 16.101], [4.432, 2.27, 5.087], [5.22, 3.129, 14.252], [7.929, 3.869, 6.158], [3.509, 5.829, 10.04], [1.837, 0.751, 10.357], [6.676, 9.743, 7.772], [6.801, 7.912, 6.029], [5.627, 1.62, 7.449], [6.175, 0.134, 5.372], [1.528, 0.784, 14.394], [0.434, 5.36, 6.772], [0.163, 8.031, 6.079], [10.199, 8.47, 9.235], [0.313, 9.184, 10.511], [6.567, 3.423, 9.639], [2.998, 8.203, 12.858], [0.928, 6.899, 6.985], [2.892, 5.455, 8.562], [7.207, 5.324, 6.047], [5.968, 10.498, 11.395], [2.234, 3.4, 11.283], [3.066, 4.791, 11.205], [0.918, 3.797, 10.449], [10.624, 3.164, 18.482], [1.92, 0.571, 21.715], [10.665, 8.676, 23.725], [5.669, 9.543, 18.518], [7.116, 8.109, 17.986], [3.668, 1.988, 22.199], [2.745, 9.936, 17.922], [1.109, 5.273, 14.194], [7.169, 0.618, 23.67], [10.722, 1.776, 20.102], [10.666, 7.236, 22.202], [6.085, 4.687, 17.589], [3.651, 4.476, 16.193], [8.854, 5.604, 19.6], [5.416, 8.351, 21.912], [3.68, 9.754, 20.152], [2.029, 0.52, 19.612], [3.339, 1.584, 16.134], [5.417, 9.824, 23.3], [8.928, 5.822, 21.716], [3.667, 0.619, 23.672], [8.914, 8.348, 21.914], [3.474, 3.067, 17.59], [3.605, 1.81, 20.064], [9.828, 2.911, 14.726], [7.163, 8.677, 23.728], [5.416, 3.102, 21.908], [7.168, 5.867, 23.671], [5.417, 4.574, 23.299], [1.918, 5.674, 19.527], [0.378, 9.786, 19.565], [10.67, 5.868, 23.675], [3.667, 5.869, 23.673], [3.668, 8.678, 23.726], [8.928, 0.571, 21.716], [1.919, 5.821, 21.716], [10.669, 0.616, 23.673], [10.484, 8.25, 18.322], [8.977, 4.288, 18.038], [8.917, 3.1, 21.913], [3.664, 6.936, 20.096], [7.111, 6.947, 19.958], [3.949, 9.878, 14.666], [1.916, 8.349, 21.915], [1.943, 7.269, 18.126], [3.848, 8.395, 18.708], [3.665, 7.239, 22.201], [7.164, 7.238, 22.202], [1.917, 9.824, 23.301], [8.564, 9.394, 18.624], [7.139, 4.327, 19.831], [10.708, 4.491, 19.964], [5.422, 0.575, 21.715], [10.669, 3.427, 23.723], [8.917, 9.823, 23.301], [7.165, 3.428, 23.724], [1.92, 3.099, 21.912], [1.919, 4.573, 23.3], [9.094, 0.501, 19.614], [3.669, 3.427, 23.725], [7.186, 1.444, 19.94], [5.486, 5.535, 19.438], [7.166, 1.99, 22.2], [10.656, 7.015, 20.021], [8.918, 6.967, 18.092], [8.92, 4.573, 23.3], [5.27, 0.689, 19.607], [9.065, 1.781, 18.118], [7.26, 3.042, 18.111], [10.668, 1.986, 22.199], [5.418, 5.824, 21.714], [3.681, 4.528, 19.215], [7.509, 10.101, 11.573], [9.279, 8.861, 15.203], [1.914, 6.008, 15.976], [0.292, 9.56, 16.68], [3.634, 1.597, 14.058], [9.695, 4.729, 12.202], [9.816, 5.849, 13.967], [10.222, 6.955, 15.656], [7.679, 2.536, 13.432], [1.501, 4.552, 17.745], [7.434, 8.376, 16.115], [1.771, 1.945, 18.1], [2.159, 10.22, 16.047], [9.362, 7.805, 13.132], [5.26, 7.06, 17.988], [9.598, 10.514, 13.54], [9.346, 9.389, 11.927], [8.007, 4.887, 14.673], [0.25, 1.746, 13.326], [5.574, 5.176, 15.515], [4.508, 7.008, 14.766], [5.31, 2.143, 18.145]]}, "run_times": ["melt and quench of 2 cells with the learned potential PET-MAD, 64 runs (166 atoms): 2,063 to 6,118 s each on 4 vCPUs (AMD EPYC, Intel Xeon).", "r²SCAN relaxation, 128 runs (166 atoms): 125 to 1,102 s each on 16 vCPUs (AMD EPYC, Intel Xeon).", "HSE06 single point, 4 runs (166 atoms): 423 to 1,475 s each on 16 vCPUs (AMD EPYC, Intel Xeon)."]}